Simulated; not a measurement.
{"formula": "V3CrGa2N2", "space_group": "P3m1", "property": "electric field gradients and quadrupole couplings", "method": {"name": "r²SCAN", "program": "dft", "known_error": "In our tests on 74 crystals, none a known magnet or with a U, 83 quadrupole couplings lay typically 10% from the measured ones, but small ones can be far off, and in four salts with nearly degenerate d orbitals Fe's Mössbauer splittings were mostly 1.6 to 3 times too large."}, "notes": ["The gradients are for atoms at rest. Vzz is the tensor's principal value of largest size. A coupling is the size of eQVzz/h, for the isotope's tabulated quadrupole moment Q (Stone, IAEA, INDC(NDS)-0833, 2021). A site's number counts its element's sites in the structure's order.", "The gradients are those of the magnetic state, whose order, uneven filling of the orbitals or slight distortion can give a site a gradient or an asymmetry that the structure's symmetry forbids. Where it makes a site's atoms differ, the largest is given. An NQR line leaves out the hyperfine field of that order, which would split it.", "The remaining notes are on the crystal's structure and ground state.", "r²SCAN can give a metal moments that are too large, or that the real one lacks, and can choose the wrong order."], "caution": "Some of these results are doubtful; see the notes after them.", "values": {"sites": {"V1": {"Vzz_1e21_V_per_m2": -1.64, "asymmetry": 0.96, "isotope": "51V", "quadrupole_coupling_size_MHz": 2.07, "highest_NQR_line_MHz": 0.399}, "V2": {"Vzz_1e21_V_per_m2": 0.58, "asymmetry": 0.6, "isotope": "51V", "quadrupole_coupling_size_MHz": 0.729, "highest_NQR_line_MHz": 0.15}, "V3": {"Vzz_1e21_V_per_m2": -0.94, "asymmetry": 0.95, "isotope": "51V", "quadrupole_coupling_size_MHz": 1.19, "highest_NQR_line_MHz": 0.229}, "Cr": {"Vzz_1e21_V_per_m2": 0.43, "asymmetry": 0.6, "isotope": "53Cr", "quadrupole_coupling_size_MHz": 1.57, "highest_NQR_line_MHz": 0.831}, "Ga1": {"Vzz_1e21_V_per_m2": -13.1, "asymmetry": 0.12, "Vzz_axis": "along c", "isotope": "69Ga", "quadrupole_coupling_size_MHz": 54.2, "highest_NQR_line_MHz": 27.2}, "Ga2": {"Vzz_1e21_V_per_m2": -13.7, "asymmetry": 0.05, "Vzz_axis": "along c", "isotope": "69Ga", "quadrupole_coupling_size_MHz": 56.7, "highest_NQR_line_MHz": 28.4}, "N1": {"Vzz_1e21_V_per_m2": -0.33, "asymmetry": 0.83, "isotope": "14N", "quadrupole_coupling_size_MHz": 0.164, "highest_NQR_line_MHz": 0.157}, "N2": {"Vzz_1e21_V_per_m2": 0.25, "asymmetry": 0.56, "isotope": "14N", "quadrupole_coupling_size_MHz": 0.124, "highest_NQR_line_MHz": 0.111}}}, "structure": {"cell": {"a": 2.873, "c": 13.051}, "sites": [["V", "1a", 0, 0, 0], ["V", "1a", 0, 0, 0.3241], ["V", "1b", "1/3", "2/3", 0.4961], ["Cr", "1b", "1/3", "2/3", 0.8191], ["Ga", "1a", 0, 0, 0.6573], ["Ga", "1b", "1/3", "2/3", 0.162], ["N", "1c", "2/3", "1/3", 0.4093], ["N", "1c", "2/3", "1/3", 0.9058]], "relaxed_in": "r²SCAN", "starting_structure": "a calculated one from the Open Quantum Materials Database"}, "ground_state": {"method": "r²SCAN", "program": "dft", "energy_above_hull_meV_per_atom": 47, "magnetic_order": "antiferromagnetic"}, "notes_on_the_results": {"notes": ["By Löwdin's projections, Ga1's p orbital along the axis of Vzz holds 1.04 electrons, and the two across it 0.67 each on average; Ga2's p orbital along the axis of Vzz holds 1.06 electrons, and the two across it 0.67 each on average. These counts move charge from anions to cations, so they compare only between sites with like neighbours, and to about 0.03 electron. In our tests such counts followed large changes of a gradient, but not always those of about 10%.", "At V1, V2, V3, Cr, N1 and N2, a coarser mesh of k-points may change the gradient by up to a quarter, or by 0.04 × 10²¹ V/m² where it is small.", "Where the asymmetry is near 1, Vzz's sign and axis say little.", "The remaining notes are on the crystal's structure and ground state.", "In its magnetic order, a distortion strains the crystal by up to 1.2% and shifts atoms by up to 0.07 Å, which is averaged out in the structure that is given."]}, "run_times": {"this_property": ["r²SCAN single point with electric field gradients, 2 runs (16 atoms, spin-polarised): 93 s (480 k-points) and 2.9 min (968 k-points) on 16 vCPUs (AMD EPYC).", "r²SCAN single point (16 atoms, 480 k-points, spin-polarised): 1.9 min on 16 vCPUs (AMD EPYC).", "Together these used 1.7 vCPU-hours."]}}